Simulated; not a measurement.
{"series": "one dangling bond's passivants (at H185, a dangling bond on C, backed by three Si) in a stack of SiO₂ on the polar faces of 4H-SiC, by the passivant", "what_changes": "the passivant", "about": "These values are gathered from the members' own records, and the series may have further members that aren't given here. A pair of members is compared in the methods that have both. The methods disagree on it if two put it in opposite orders, each by more than any stated margin, and it's otherwise too close to tell if one is within that margin. Signs are counted likewise. A percentage is null where the mean size is within the margin. Agreement between methods doesn't show that they're right.", "quantities": [{"quantity": "the energy that passivation takes up, in eV, with atoms exchanged with their elements and the Fermi level at mid-gap in 4H-SiC", "methods_and_checks": ["Plane-wave PAW DFT, with waves that fade out about a cutoff of 510 eV and end at 561, the one k-point (¼, ¼, ¼) and 0.01 eV of Gaussian smearing. The meta-GGA r²SCAN and the screened hybrid HSE06 each relaxed all the atoms, at a fixed lattice. The learned potential PET-MAD proposed the forms. Each defect is in its lowest held charge, and a group such as OH is whole unless a note says otherwise. A layer's band edges are calculated apart, in the same functional on a k-mesh, and lined up by the potential at its inner atoms. They are the bulk material's, and lack a thin layer's confinement, though a monolayer's are those of the lone sheet. A crystal's have r²SCAN's shift from spin–orbit coupling, which nothing else has, and a glass's lie in the tails of its bands. Against 10 measured activation energies of H₂'s reaction with dangling bonds and of the H's loss, with zero-point terms, HSE06 was 0.35 eV off on average (16% of their size). That missed our marks, but beat predicting no change between like cases. The others' mean misses were: HISS 0.36 eV (17%), r²SCAN 0.39 eV (18%). At the Si and Ge of a channel, its barriers counted from H₂ in the gas were on average 0.33 eV too low (21%), and its energies to free an H atom 0.48 eV too high (18%). Some of the measured barriers count from H₂ dissolved in the oxide, which could move that first error by 0.1 eV (6%) either way. Those are all in Si, SiGe, SiC or SiO₂, and no other material's, passivant's or step's energy was checked. r²SCAN's anharmonic X–H stretches were on average 2.6% from 12 measured ones, some of them on free surfaces. That failed our check, as it did no better between like cases than predicting no change. Against 10 measured levels of dangling bonds at Si and SiC under SiO₂, HSE06 was 0.58 eV off on average (28% of the gap). That failed our check, as it did no better between like cases than predicting no change. On Si its +1/0 levels were on average 0.31 eV too low (28%), and its 0/−1 levels 0.13 eV too high (12%). On SiC those of a C adatom over a second-layer C, which may not be the measured centre, were 2.01 eV too high (62%). On the hollow site, which was tried afterwards, its +1/0 level was 0.43 eV too low (13%), and its 0/−1 level 0.92 eV too high (28%). Against 46 measured levels of main-group defects in bulk crystals, placed in the middle of such stacks' channels, HSE06 gave a value for 43, and was 0.13 eV off on average (7% of the gap). That missed our marks, but beat predicting no change between like cases. Against 24 measured levels of transition metals placed likewise, HSE06 was 0.18 eV off on average (13% of the gap). That passed our check. Against 9 measured levels in insulators, which are less surely assigned, HSE06 gave a value for 7, and was 0.54 eV off on average (8% of the insulator's calculated gap), mostly too low. That missed our marks, but beat predicting no change between like cases. Against 36 measured valence offsets at insulators, HSE06 was 0.73 eV off on average (36% of their size), mostly too low. That missed our marks, but beat predicting no change between like cases. HSE06's isotropic hyperfine couplings were a median of 22% from 9 measured ones. That missed our marks, but beat predicting no change between like cases. For SiO₂ on the polar faces of 4H-SiC, the HSE06 barrier for holes from 4H-SiC into amorphous SiO₂, at its (0001) face, is 0.64 eV (23%) under the median of 4 laboratories' measurements, which span 1.1 eV. For SiO₂ on the polar faces of 4H-SiC, the HSE06 barrier for electrons from the valence edge of 4H-SiC into amorphous SiO₂, at its (0001) face, is 0.72 eV (12%) under one laboratory's measurement."], "members": [{"member": "As in place of the C", "HSE06": -0.39, "HISS": -0.4, "r²SCAN": -0.24}, {"member": "B in place of the C", "HSE06": 0.97, "HISS": 1.02, "r²SCAN": 1.09}, {"member": "Br", "note": "The stack was built round an H atom at this site, so a larger passivant may have less room than one that was there as the insulator grew.", "HSE06": 0.58, "HISS": 0.54, "r²SCAN": 0.51}, {"member": "Cl", "note": "The stack was built round an H atom at this site, so a larger passivant may have less room than one that was there as the insulator grew.", "HSE06": -0.4, "HISS": -0.48, "r²SCAN": -0.48}, {"member": "F", "note": "The stack was built round an H atom at this site, so a larger passivant may have less room than one that was there as the insulator grew.", "HSE06": -2.98, "HISS": -3.1, "r²SCAN": -3.0}, {"member": "H", "HSE06": -2.19, "HISS": -2.21, "r²SCAN": -2.08}, {"member": "N in place of the C", "HSE06": -3.25, "HISS": -3.31, "r²SCAN": -3.26}, {"member": "NH₂", "note": "The stack was built round an H atom at this site, so a larger passivant may have less room than one that was there as the insulator grew. With the passivant: In HSE06's charge +2 every held start rebonded, so that the defect left the site at which it was made, or spread into the glass. A level to a charge that stayed includes that rearrangement, which needn't be undone when the carrier returns.", "HSE06": -0.9, "HISS": -1.06, "r²SCAN": -0.83}, {"member": "O", "note": "The stack was built round an H atom at this site, so a larger passivant may have less room than one that was there as the insulator grew. In HSE06 the passivant isn't only a cap, as it also bonds to other atoms: in charge −1, Si18. Such a charge's energies aren't those of one bond.", "HSE06": -0.94, "HISS": -0.92, "r²SCAN": -1.05}, {"member": "OH", "note": "The stack was built round an H atom at this site, so a larger passivant may have less room than one that was there as the insulator grew.", "HSE06": -2.61, "HISS": -2.77, "r²SCAN": -2.56}, {"member": "P in place of the C", "HSE06": -1.07, "HISS": -1.05, "r²SCAN": -0.91}, {"member": "S", "note": "The stack was built round an H atom at this site, so a larger passivant may have less room than one that was there as the insulator grew.", "HSE06": 1.11, "HISS": 1.11, "r²SCAN": 1.01}, {"member": "SH", "note": "The stack was built round an H atom at this site, so a larger passivant may have less room than one that was there as the insulator grew. With the passivant: In r²SCAN charge +1 lies 0.16 eV lower, by its relaxation alone, once the defect has moved to a site nearby, which isn't counted here.", "HSE06": 0.39, "HISS": 0.33, "r²SCAN": 0.45}, {"member": "Sb in place of the C", "HSE06": 1.65, "HISS": 1.76, "r²SCAN": 1.87}], "agreement": {"margin": 0.05, "all methods": {"on_each_member's_sign": {"agree": 14, "disagree": 0}, "on_each_pair's_order": {"agree": 86, "disagree": 3, "too_close_to_tell": 2}}, "HISS against HSE06": {"on_each_member's_sign": {"agree": 14, "disagree": 0}, "on_each_pair's_order": {"agree": 88, "disagree": 0, "too_close_to_tell": 3}, "mean_difference": -0.0364, "mean_absolute_difference_as_percent_of_the_mean_size": 4.7, "mean_absolute_difference_in_changes_between_members_as_percent_of_their_mean_size": 4.9}, "r²SCAN against HSE06": {"on_each_member's_sign": {"agree": 14, "disagree": 0}, "on_each_pair's_order": {"agree": 87, "disagree": 2, "too_close_to_tell": 2}, "mean_difference": 0.0393, "mean_absolute_difference_as_percent_of_the_mean_size": 6.8, "mean_absolute_difference_in_changes_between_members_as_percent_of_their_mean_size": 6.7}}}, {"quantity": "the level +1/0 with the passivant, in eV over the valence edge of 4H-SiC", "methods_and_checks": ["Plane-wave PAW DFT, with waves that fade out about a cutoff of 510 eV and end at 561, the one k-point (¼, ¼, ¼) and 0.01 eV of Gaussian smearing. The meta-GGA r²SCAN and the screened hybrid HSE06 each relaxed all the atoms, at a fixed lattice. The learned potential PET-MAD proposed the forms. Each defect is in its lowest held charge, and a group such as OH is whole unless a note says otherwise. A layer's band edges are calculated apart, in the same functional on a k-mesh, and lined up by the potential at its inner atoms. They are the bulk material's, and lack a thin layer's confinement, though a monolayer's are those of the lone sheet. A crystal's have r²SCAN's shift from spin–orbit coupling, which nothing else has, and a glass's lie in the tails of its bands. Against 10 measured activation energies of H₂'s reaction with dangling bonds and of the H's loss, with zero-point terms, HSE06 was 0.35 eV off on average (16% of their size). That missed our marks, but beat predicting no change between like cases. The others' mean misses were: HISS 0.36 eV (17%), r²SCAN 0.39 eV (18%). At the Si and Ge of a channel, its barriers counted from H₂ in the gas were on average 0.33 eV too low (21%), and its energies to free an H atom 0.48 eV too high (18%). Some of the measured barriers count from H₂ dissolved in the oxide, which could move that first error by 0.1 eV (6%) either way. Those are all in Si, SiGe, SiC or SiO₂, and no other material's, passivant's or step's energy was checked. r²SCAN's anharmonic X–H stretches were on average 2.6% from 12 measured ones, some of them on free surfaces. That failed our check, as it did no better between like cases than predicting no change. Against 10 measured levels of dangling bonds at Si and SiC under SiO₂, HSE06 was 0.58 eV off on average (28% of the gap). That failed our check, as it did no better between like cases than predicting no change. On Si its +1/0 levels were on average 0.31 eV too low (28%), and its 0/−1 levels 0.13 eV too high (12%). On SiC those of a C adatom over a second-layer C, which may not be the measured centre, were 2.01 eV too high (62%). On the hollow site, which was tried afterwards, its +1/0 level was 0.43 eV too low (13%), and its 0/−1 level 0.92 eV too high (28%). Against 46 measured levels of main-group defects in bulk crystals, placed in the middle of such stacks' channels, HSE06 gave a value for 43, and was 0.13 eV off on average (7% of the gap). That missed our marks, but beat predicting no change between like cases. Against 24 measured levels of transition metals placed likewise, HSE06 was 0.18 eV off on average (13% of the gap). That passed our check. Against 9 measured levels in insulators, which are less surely assigned, HSE06 gave a value for 7, and was 0.54 eV off on average (8% of the insulator's calculated gap), mostly too low. That missed our marks, but beat predicting no change between like cases. Against 36 measured valence offsets at insulators, HSE06 was 0.73 eV off on average (36% of their size), mostly too low. That missed our marks, but beat predicting no change between like cases. HSE06's isotropic hyperfine couplings were a median of 22% from 9 measured ones. That missed our marks, but beat predicting no change between like cases. For SiO₂ on the polar faces of 4H-SiC, the HSE06 barrier for holes from 4H-SiC into amorphous SiO₂, at its (0001) face, is 0.64 eV (23%) under the median of 4 laboratories' measurements, which span 1.1 eV. For SiO₂ on the polar faces of 4H-SiC, the HSE06 barrier for electrons from the valence edge of 4H-SiC into amorphous SiO₂, at its (0001) face, is 0.72 eV (12%) under one laboratory's measurement."], "members": [{"member": "As in place of the C", "HSE06": 0.05, "HISS": 0.08, "TASK": -0.07, "r²SCAN": 0.0}, {"member": "B in place of the C", "HSE06": 0.07, "HISS": 0.1, "TASK": 0.0, "r²SCAN": 0.01}, {"member": "NH₂", "note": "The stack was built round an H atom at this site, so a larger passivant may have less room than one that was there as the insulator grew. With the passivant: In HSE06's charge +2 every held start rebonded, so that the defect left the site at which it was made, or spread into the glass. A level to a charge that stayed includes that rearrangement, which needn't be undone when the carrier returns.", "HSE06": 0.6, "HISS": 0.76, "TASK": 0.25, "r²SCAN": 0.29}, {"member": "O", "note": "The stack was built round an H atom at this site, so a larger passivant may have less room than one that was there as the insulator grew. In HSE06 the passivant isn't only a cap, as it also bonds to other atoms: in charge −1, Si18. Such a charge's energies aren't those of one bond.", "HSE06": 0.6, "HISS": 0.72, "TASK": 0.5, "r²SCAN": 0.35}, {"member": "S", "note": "The stack was built round an H atom at this site, so a larger passivant may have less room than one that was there as the insulator grew.", "HSE06": 0.57, "HISS": 0.75, "TASK": 0.31, "r²SCAN": 0.27}, {"member": "SH", "note": "The stack was built round an H atom at this site, so a larger passivant may have less room than one that was there as the insulator grew. With the passivant: In r²SCAN charge +1 lies 0.16 eV lower, by its relaxation alone, once the defect has moved to a site nearby, which isn't counted here.", "HSE06": 0.23, "HISS": 0.39, "TASK": -0.11, "r²SCAN": -0.03}, {"member": "Sb in place of the C", "HSE06": 0.53, "HISS": 0.65, "TASK": 0.3, "r²SCAN": 0.28}], "agreement": {"margin": 0.05, "HISS against HSE06": {"on_each_member's_sign": {"agree": 6, "disagree": 0, "too_close_to_tell": 1}, "on_each_pair's_order": {"agree": 16, "disagree": 0, "too_close_to_tell": 5}, "mean_difference": 0.114, "mean_absolute_difference_as_percent_of_the_mean_size": 30.2, "mean_absolute_difference_in_changes_between_members_as_percent_of_their_mean_size": 24.6}, "TASK against HSE06": {"on_each_member's_sign": {"agree": 4, "disagree": 1, "too_close_to_tell": 2}, "on_each_pair's_order": {"agree": 13, "disagree": 1, "too_close_to_tell": 7}, "mean_difference": -0.21, "mean_absolute_difference_as_percent_of_the_mean_size": 55.5, "mean_absolute_difference_in_changes_between_members_as_percent_of_their_mean_size": 47.9}, "r²SCAN against HSE06": {"on_each_member's_sign": {"agree": 4, "disagree": 0, "too_close_to_tell": 3}, "on_each_pair's_order": {"agree": 13, "disagree": 0, "too_close_to_tell": 8}, "mean_difference": -0.211, "mean_absolute_difference_as_percent_of_the_mean_size": 55.8, "mean_absolute_difference_in_changes_between_members_as_percent_of_their_mean_size": 41.6}}}, {"quantity": "the level 0/−1 with the passivant, in eV over the valence edge of 4H-SiC", "methods_and_checks": ["Plane-wave PAW DFT, with waves that fade out about a cutoff of 510 eV and end at 561, the one k-point (¼, ¼, ¼) and 0.01 eV of Gaussian smearing. The meta-GGA r²SCAN and the screened hybrid HSE06 each relaxed all the atoms, at a fixed lattice. The learned potential PET-MAD proposed the forms. Each defect is in its lowest held charge, and a group such as OH is whole unless a note says otherwise. A layer's band edges are calculated apart, in the same functional on a k-mesh, and lined up by the potential at its inner atoms. They are the bulk material's, and lack a thin layer's confinement, though a monolayer's are those of the lone sheet. A crystal's have r²SCAN's shift from spin–orbit coupling, which nothing else has, and a glass's lie in the tails of its bands. Against 10 measured activation energies of H₂'s reaction with dangling bonds and of the H's loss, with zero-point terms, HSE06 was 0.35 eV off on average (16% of their size). That missed our marks, but beat predicting no change between like cases. The others' mean misses were: HISS 0.36 eV (17%), r²SCAN 0.39 eV (18%). At the Si and Ge of a channel, its barriers counted from H₂ in the gas were on average 0.33 eV too low (21%), and its energies to free an H atom 0.48 eV too high (18%). Some of the measured barriers count from H₂ dissolved in the oxide, which could move that first error by 0.1 eV (6%) either way. Those are all in Si, SiGe, SiC or SiO₂, and no other material's, passivant's or step's energy was checked. r²SCAN's anharmonic X–H stretches were on average 2.6% from 12 measured ones, some of them on free surfaces. That failed our check, as it did no better between like cases than predicting no change. Against 10 measured levels of dangling bonds at Si and SiC under SiO₂, HSE06 was 0.58 eV off on average (28% of the gap). That failed our check, as it did no better between like cases than predicting no change. On Si its +1/0 levels were on average 0.31 eV too low (28%), and its 0/−1 levels 0.13 eV too high (12%). On SiC those of a C adatom over a second-layer C, which may not be the measured centre, were 2.01 eV too high (62%). On the hollow site, which was tried afterwards, its +1/0 level was 0.43 eV too low (13%), and its 0/−1 level 0.92 eV too high (28%). Against 46 measured levels of main-group defects in bulk crystals, placed in the middle of such stacks' channels, HSE06 gave a value for 43, and was 0.13 eV off on average (7% of the gap). That missed our marks, but beat predicting no change between like cases. Against 24 measured levels of transition metals placed likewise, HSE06 was 0.18 eV off on average (13% of the gap). That passed our check. Against 9 measured levels in insulators, which are less surely assigned, HSE06 gave a value for 7, and was 0.54 eV off on average (8% of the insulator's calculated gap), mostly too low. That missed our marks, but beat predicting no change between like cases. Against 36 measured valence offsets at insulators, HSE06 was 0.73 eV off on average (36% of their size), mostly too low. That missed our marks, but beat predicting no change between like cases. HSE06's isotropic hyperfine couplings were a median of 22% from 9 measured ones. That missed our marks, but beat predicting no change between like cases. For SiO₂ on the polar faces of 4H-SiC, the HSE06 barrier for holes from 4H-SiC into amorphous SiO₂, at its (0001) face, is 0.64 eV (23%) under the median of 4 laboratories' measurements, which span 1.1 eV. For SiO₂ on the polar faces of 4H-SiC, the HSE06 barrier for electrons from the valence edge of 4H-SiC into amorphous SiO₂, at its (0001) face, is 0.72 eV (12%) under one laboratory's measurement."], "members": [{"member": "B in place of the C", "HSE06": 2.22, "HISS": 2.59, "TASK": 1.89, "r²SCAN": 1.7}, {"member": "O", "note": "The stack was built round an H atom at this site, so a larger passivant may have less room than one that was there as the insulator grew. In HSE06 the passivant isn't only a cap, as it also bonds to other atoms: in charge −1, Si18. Such a charge's energies aren't those of one bond.", "HSE06": 1.75, "HISS": 2.03, "TASK": 1.37, "r²SCAN": 1.35}, {"member": "S", "note": "The stack was built round an H atom at this site, so a larger passivant may have less room than one that was there as the insulator grew.", "HSE06": 1.61, "HISS": 2.01, "TASK": 1.21, "r²SCAN": 1.24}], "agreement": {"margin": 0.05, "HISS against HSE06": {"on_each_member's_sign": {"agree": 3, "disagree": 0}, "on_each_pair's_order": {"agree": 2, "disagree": 0, "too_close_to_tell": 1}, "mean_difference": 0.35, "mean_absolute_difference_as_percent_of_the_mean_size": 18.8, "mean_absolute_difference_in_changes_between_members_as_percent_of_their_mean_size": 19.7}, "TASK against HSE06": {"on_each_member's_sign": {"agree": 3, "disagree": 0}, "on_each_pair's_order": {"agree": 3, "disagree": 0}, "mean_difference": -0.37, "mean_absolute_difference_as_percent_of_the_mean_size": 19.9, "mean_absolute_difference_in_changes_between_members_as_percent_of_their_mean_size": 11.5}, "r²SCAN against HSE06": {"on_each_member's_sign": {"agree": 3, "disagree": 0}, "on_each_pair's_order": {"agree": 3, "disagree": 0}, "mean_difference": -0.43, "mean_absolute_difference_as_percent_of_the_mean_size": 23.1, "mean_absolute_difference_in_changes_between_members_as_percent_of_their_mean_size": 24.6}}}, {"quantity": "the binding energy against the free atoms or radicals, in eV, with the Fermi level at mid-gap in 4H-SiC", "methods_and_checks": ["Plane-wave PAW DFT, with waves that fade out about a cutoff of 510 eV and end at 561, the one k-point (¼, ¼, ¼) and 0.01 eV of Gaussian smearing. The meta-GGA r²SCAN and the screened hybrid HSE06 each relaxed all the atoms, at a fixed lattice. The learned potential PET-MAD proposed the forms. Each defect is in its lowest held charge, and a group such as OH is whole unless a note says otherwise. A layer's band edges are calculated apart, in the same functional on a k-mesh, and lined up by the potential at its inner atoms. They are the bulk material's, and lack a thin layer's confinement, though a monolayer's are those of the lone sheet. A crystal's have r²SCAN's shift from spin–orbit coupling, which nothing else has, and a glass's lie in the tails of its bands. Against 10 measured activation energies of H₂'s reaction with dangling bonds and of the H's loss, with zero-point terms, HSE06 was 0.35 eV off on average (16% of their size). That missed our marks, but beat predicting no change between like cases. The others' mean misses were: HISS 0.36 eV (17%), r²SCAN 0.39 eV (18%). At the Si and Ge of a channel, its barriers counted from H₂ in the gas were on average 0.33 eV too low (21%), and its energies to free an H atom 0.48 eV too high (18%). Some of the measured barriers count from H₂ dissolved in the oxide, which could move that first error by 0.1 eV (6%) either way. Those are all in Si, SiGe, SiC or SiO₂, and no other material's, passivant's or step's energy was checked. r²SCAN's anharmonic X–H stretches were on average 2.6% from 12 measured ones, some of them on free surfaces. That failed our check, as it did no better between like cases than predicting no change. Against 10 measured levels of dangling bonds at Si and SiC under SiO₂, HSE06 was 0.58 eV off on average (28% of the gap). That failed our check, as it did no better between like cases than predicting no change. On Si its +1/0 levels were on average 0.31 eV too low (28%), and its 0/−1 levels 0.13 eV too high (12%). On SiC those of a C adatom over a second-layer C, which may not be the measured centre, were 2.01 eV too high (62%). On the hollow site, which was tried afterwards, its +1/0 level was 0.43 eV too low (13%), and its 0/−1 level 0.92 eV too high (28%). Against 46 measured levels of main-group defects in bulk crystals, placed in the middle of such stacks' channels, HSE06 gave a value for 43, and was 0.13 eV off on average (7% of the gap). That missed our marks, but beat predicting no change between like cases. Against 24 measured levels of transition metals placed likewise, HSE06 was 0.18 eV off on average (13% of the gap). That passed our check. Against 9 measured levels in insulators, which are less surely assigned, HSE06 gave a value for 7, and was 0.54 eV off on average (8% of the insulator's calculated gap), mostly too low. That missed our marks, but beat predicting no change between like cases. Against 36 measured valence offsets at insulators, HSE06 was 0.73 eV off on average (36% of their size), mostly too low. That missed our marks, but beat predicting no change between like cases. HSE06's isotropic hyperfine couplings were a median of 22% from 9 measured ones. That missed our marks, but beat predicting no change between like cases. For SiO₂ on the polar faces of 4H-SiC, the HSE06 barrier for holes from 4H-SiC into amorphous SiO₂, at its (0001) face, is 0.64 eV (23%) under the median of 4 laboratories' measurements, which span 1.1 eV. For SiO₂ on the polar faces of 4H-SiC, the HSE06 barrier for electrons from the valence edge of 4H-SiC into amorphous SiO₂, at its (0001) face, is 0.72 eV (12%) under one laboratory's measurement."], "members": [{"member": "Br", "note": "The stack was built round an H atom at this site, so a larger passivant may have less room than one that was there as the insulator grew.", "HSE06": 0.56, "HISS": 0.52, "r²SCAN": 0.64}, {"member": "Cl", "note": "The stack was built round an H atom at this site, so a larger passivant may have less room than one that was there as the insulator grew.", "HSE06": 1.71, "HISS": 1.69, "r²SCAN": 1.78}, {"member": "F", "note": "The stack was built round an H atom at this site, so a larger passivant may have less room than one that was there as the insulator grew.", "HSE06": 3.76, "HISS": 3.75, "r²SCAN": 3.85}, {"member": "H", "HSE06": 4.45, "HISS": 4.47, "r²SCAN": 4.41}, {"member": "NH₂", "note": "The stack was built round an H atom at this site, so a larger passivant may have less room than one that was there as the insulator grew. With the passivant: In HSE06's charge +2 every held start rebonded, so that the defect left the site at which it was made, or spread into the glass. A level to a charge that stayed includes that rearrangement, which needn't be undone when the carrier returns.", "HSE06": 2.38, "HISS": 2.41, "r²SCAN": 2.31}, {"member": "O", "note": "The stack was built round an H atom at this site, so a larger passivant may have less room than one that was there as the insulator grew. In HSE06 the passivant isn't only a cap, as it also bonds to other atoms: in charge −1, Si18. Such a charge's energies aren't those of one bond.", "HSE06": 3.65, "HISS": 3.46, "r²SCAN": 3.87}, {"member": "OH", "note": "The stack was built round an H atom at this site, so a larger passivant may have less room than one that was there as the insulator grew.", "HSE06": 3.0, "HISS": 3.0, "r²SCAN": 3.01}, {"member": "S", "note": "The stack was built round an H atom at this site, so a larger passivant may have less room than one that was there as the insulator grew.", "HSE06": 1.74, "HISS": 1.59, "r²SCAN": 1.94}, {"member": "SH", "note": "The stack was built round an H atom at this site, so a larger passivant may have less room than one that was there as the insulator grew. With the passivant: In r²SCAN charge +1 lies 0.16 eV lower, by its relaxation alone, once the defect has moved to a site nearby, which isn't counted here.", "HSE06": 0.96, "HISS": 0.91, "r²SCAN": 0.99}], "agreement": {"margin": 0.05, "all methods": {"on_each_member's_sign": {"agree": 9, "disagree": 0}, "on_each_pair's_order": {"agree": 34, "disagree": 1, "too_close_to_tell": 1}}, "HISS against HSE06": {"on_each_member's_sign": {"agree": 9, "disagree": 0}, "on_each_pair's_order": {"agree": 35, "disagree": 0, "too_close_to_tell": 1}, "mean_difference": -0.0456, "mean_absolute_difference_as_percent_of_the_mean_size": 2.3, "mean_absolute_difference_in_changes_between_members_as_percent_of_their_mean_size": 5.2}, "r²SCAN against HSE06": {"on_each_member's_sign": {"agree": 9, "disagree": 0}, "on_each_pair's_order": {"agree": 34, "disagree": 0, "too_close_to_tell": 2}, "mean_difference": 0.0656, "mean_absolute_difference_as_percent_of_the_mean_size": 3.6, "mean_absolute_difference_in_changes_between_members_as_percent_of_their_mean_size": 7.2}}}, {"quantity": "the level +2/+1 with the passivant, in eV over the valence edge of 4H-SiC", "methods_and_checks": ["Plane-wave PAW DFT, with waves that fade out about a cutoff of 510 eV and end at 561, the one k-point (¼, ¼, ¼) and 0.01 eV of Gaussian smearing. The meta-GGA r²SCAN and the screened hybrid HSE06 each relaxed all the atoms, at a fixed lattice. The learned potential PET-MAD proposed the forms. Each defect is in its lowest held charge, and a group such as OH is whole unless a note says otherwise. A layer's band edges are calculated apart, in the same functional on a k-mesh, and lined up by the potential at its inner atoms. They are the bulk material's, and lack a thin layer's confinement, though a monolayer's are those of the lone sheet. A crystal's have r²SCAN's shift from spin–orbit coupling, which nothing else has, and a glass's lie in the tails of its bands. Against 10 measured activation energies of H₂'s reaction with dangling bonds and of the H's loss, with zero-point terms, HSE06 was 0.35 eV off on average (16% of their size). That missed our marks, but beat predicting no change between like cases. The others' mean misses were: HISS 0.36 eV (17%), r²SCAN 0.39 eV (18%). At the Si and Ge of a channel, its barriers counted from H₂ in the gas were on average 0.33 eV too low (21%), and its energies to free an H atom 0.48 eV too high (18%). Some of the measured barriers count from H₂ dissolved in the oxide, which could move that first error by 0.1 eV (6%) either way. Those are all in Si, SiGe, SiC or SiO₂, and no other material's, passivant's or step's energy was checked. r²SCAN's anharmonic X–H stretches were on average 2.6% from 12 measured ones, some of them on free surfaces. That failed our check, as it did no better between like cases than predicting no change. Against 10 measured levels of dangling bonds at Si and SiC under SiO₂, HSE06 was 0.58 eV off on average (28% of the gap). That failed our check, as it did no better between like cases than predicting no change. On Si its +1/0 levels were on average 0.31 eV too low (28%), and its 0/−1 levels 0.13 eV too high (12%). On SiC those of a C adatom over a second-layer C, which may not be the measured centre, were 2.01 eV too high (62%). On the hollow site, which was tried afterwards, its +1/0 level was 0.43 eV too low (13%), and its 0/−1 level 0.92 eV too high (28%). Against 46 measured levels of main-group defects in bulk crystals, placed in the middle of such stacks' channels, HSE06 gave a value for 43, and was 0.13 eV off on average (7% of the gap). That missed our marks, but beat predicting no change between like cases. Against 24 measured levels of transition metals placed likewise, HSE06 was 0.18 eV off on average (13% of the gap). That passed our check. Against 9 measured levels in insulators, which are less surely assigned, HSE06 gave a value for 7, and was 0.54 eV off on average (8% of the insulator's calculated gap), mostly too low. That missed our marks, but beat predicting no change between like cases. Against 36 measured valence offsets at insulators, HSE06 was 0.73 eV off on average (36% of their size), mostly too low. That missed our marks, but beat predicting no change between like cases. HSE06's isotropic hyperfine couplings were a median of 22% from 9 measured ones. That missed our marks, but beat predicting no change between like cases. For SiO₂ on the polar faces of 4H-SiC, the HSE06 barrier for holes from 4H-SiC into amorphous SiO₂, at its (0001) face, is 0.64 eV (23%) under the median of 4 laboratories' measurements, which span 1.1 eV. For SiO₂ on the polar faces of 4H-SiC, the HSE06 barrier for electrons from the valence edge of 4H-SiC into amorphous SiO₂, at its (0001) face, is 0.72 eV (12%) under one laboratory's measurement."], "members": [{"member": "NH₂", "note": "The stack was built round an H atom at this site, so a larger passivant may have less room than one that was there as the insulator grew. With the passivant: In HSE06's charge +2 every held start rebonded, so that the defect left the site at which it was made, or spread into the glass. A level to a charge that stayed includes that rearrangement, which needn't be undone when the carrier returns.", "HSE06": -0.4, "HISS": -0.29, "TASK": -0.74}, {"member": "Sb in place of the C", "HSE06": -0.11, "HISS": -0.07, "TASK": -0.33}], "agreement": {"margin": 0.05, "HISS against HSE06": {"on_each_member's_sign": {"agree": 2, "disagree": 0}, "on_each_pair's_order": {"agree": 1, "disagree": 0}, "mean_difference": 0.075, "mean_absolute_difference_as_percent_of_the_mean_size": 29.4, "mean_absolute_difference_in_changes_between_members_as_percent_of_their_mean_size": 24.1}, "TASK against HSE06": {"on_each_member's_sign": {"agree": 2, "disagree": 0}, "on_each_pair's_order": {"agree": 1, "disagree": 0}, "mean_difference": -0.28, "mean_absolute_difference_as_percent_of_the_mean_size": 109.8, "mean_absolute_difference_in_changes_between_members_as_percent_of_their_mean_size": 41.4}}}]}